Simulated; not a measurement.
{"material": "amorphous SiO₂/largely crystalline HfO₂ with an oxide layer of 50% Dy and 50% La, at 3.6×10¹⁴ cations/cm²", "family": "thinner and thicker dipole layers between amorphous silica and largely crystalline hafnia", "design": {"dopant": "La", "codopant": "Dy", "share": 50, "cations": 4}, "added_cations_1e14_per_cm2": {"Dy": 1.81, "La": 1.81}, "method": "Learned potentials made this structure. NEP89 quenched the two films, and PET-MAD relaxed them, and then, with every mass set to 25 u, melted the middle of the stack at 5000 K, held it at 3200 K for 4.5 ps, cooled it to 1400 K in 9 ps and then to 100 K, and relaxed it. r²SCAN in our DFT code at 500 eV (PAW, Γ point, dipole correction) then relaxed it for up to 12 steps, towards 0.12 eV/Å. Atoms tagged 0 stayed where the potentials put them, and those tagged 2 moved as one body. The undoped stacks' and crystalline oxides' values were calculated beforehand in our DFT code, with the same PAW files. A threshold shift is the vacuum step of a blank, which is the same stack with a layer of HfO₂, less this stack's. The learned potential is poor for open 4f shells, so it melted Y in place of Dy, and only the DFT relaxation tells the two apart. There Dy is trivalent, with its 4f electrons held in the core, so their levels are left out of the gap. The blank's layer has as many cations as this one. What HSE06 adds to the blank is taken from a blank with eight. No cell was tested for whether bonds still join the silica to the hafnia.", "check_against_measurements": "At this dose the method failed its check. With La, Al and Y, mean shifts from the blank were 0.165 V off, where predicting no shift gives 0.166, though the three came out in the measured order. From the stack with no layer, which wasn't the check's zero, they were 0.05 V off. The measured values were interpolated or scaled from other doses, and the other elements and quantities are unchecked at this one. Measured with Dy alone, in other stacks: about −0.25 V from a 1 nm cap, of which an unknown share reached the interface (Van Elshocht et al., Journal of Vacuum Science and Technology B 27, 209, 2009). Measured with La alone, in other stacks: −55 mV for each 10¹⁴/cm² (Suarez-Segovia et al., IEEE Electron Device Letters), and −0.35 V from a cap of unknown dose (Sato et al., VLSI Symposium 2008).", "limits": "There is no silicon channel, gate metal or fixed charge, and the layer was put at the interface by hand. The potentials have no explicit long-range electrostatics. PET-MAD's energies favour large dipoles more than r²SCAN's do, so it probably exaggerates differences between layers. The slab's free faces can set its gap. The melt's height is fixed by an assumed volume for each oxide, which the added thickness mostly repeats.", "note": "This is one small glass. Its step scatters from glass to glass by 0.6 to 1.2 V, depending on the layer, so only the mean of many is a prediction. A state's shares are as our DFT code divides it among the atoms, and another division would give other shares.", "caution": "Some of these results are doubtful; see the notes after them.", "zero_of_the_shifts": "The blank only adds HfO₂ to HfO₂, which should shift nothing, yet its vacuum step lies 0.21 ± 0.05 V from that of the stack with no layer, for an unknown cause. So the zero of these shifts is unsure by about that much, and those from the blank were mostly more negative than the measured ones.", "threshold_shift_of_all_cells_V": {"mean": -0.312, "standard_error": 0.072, "cells": 128, "mean_from_the_stack_with_no_layer": -0.099}, "r2SCAN": {"vacuum_step_hafnia_less_silica_eV": -2.034, "slab_gap_eV": 3.551, "highest_filled_state_shares": {"O": 0.95, "Si": 0.04, "Hf": 0.0, "Dy": 0.0, "La": 0.01}, "lowest_empty_state_shares": {"O": 0.4, "Si": 0.0, "Hf": 0.6, "Dy": 0.0, "La": 0.0}, "threshold_shift_V": -0.212, "largest_force_left_eV_per_angstrom": 0.071, "dopants": {"Dy": {"effective_coordination_number": 4.31, "oxygen_bond_angstrom": 2.204, "share_of_its_oxygens_on_Si": 0.62, "share_of_its_oxygens_on_Hf": 0.5}, "La": {"effective_coordination_number": 3.11, "oxygen_bond_angstrom": 2.241, "share_of_its_oxygens_on_Si": 1.0, "share_of_its_oxygens_on_Hf": 0.29}}, "Si_O_Si_bridges": 40, "oxygens_on_one_Si": 16, "O_O_bonds": 0}, "structure_from_the_learned_potentials": {"cell_angstrom": [10.5, 10.5, 28.0], "elements": "O O O O Si Si O Si Si Si Si O O Si O O O O Si O O O Si O O O Si Si O Si Si Si Si O O O O Si O O O Si O Si O O O O Si O O O O O O Si Si O Si O O O O O Si O O O O Si O O Hf O O O O O O O O O O O O O O Hf O Hf O Hf O O Hf O O O O O Hf Hf O Hf O O O O O Hf O Hf Hf Hf O Hf O Hf O Hf O O O O O O Hf Hf Hf O Hf O O O Hf Hf Hf O O O O Hf Hf O O Dy La O O O La O O Dy", "tags": "1110011010111111010010010010010001010111011110111000001101001110101001011121111211222112221122121211212122222221122212121212111222121121211211121111111111", "positions_angstrom": [[1.775, 3.563, 10.859], [1.206, 8.48, 11.749], [8.983, 3.223, 14.998], [1.158, 9.436, 7.311], [10.282, 9.322, 8.117], [8.244, 4.457, 15.612], [4.255, 8.639, 12.625], [3.871, 9.848, 6.625], [10.369, 1.01, 12.562], [7.702, 5.45, 6.576], [4.171, 0.017, 9.496], [4.319, 6.559, 11.118], [1.269, 3.495, 13.637], [1.13, 6.945, 12.288], [5.659, 10.012, 9.883], [3.03, 0.065, 13.712], [6.388, 6.367, 6.377], [1.084, 6.026, 10.955], [8.786, 3.986, 8.97], [4.925, 8.612, 6.455], [10.274, 4.479, 9.302], [4.45, 1.598, 8.946], [5.206, 7.167, 7.138], [9.751, 10.19, 11.931], [5.641, 7.363, 8.703], [8.546, 9.056, 5.537], [4.061, 7.044, 12.674], [4.771, 2.083, 7.433], [7.656, 3.997, 5.842], [1.209, 4.774, 9.975], [1.164, 9.407, 5.699], [3.706, 4.853, 8.033], [9.131, 0.048, 5.94], [4.85, 4.902, 9.22], [3.899, 6.18, 7.098], [8.045, 3.481, 10.283], [9.299, 10.493, 7.57], [9.825, 10.096, 15.206], [7.032, 9.068, 11.961], [6.92, 3.257, 12.552], [9.624, 7.906, 7.656], [10.314, 8.962, 11.038], [3.569, 2.87, 12.537], [7.999, 2.541, 11.625], [7.354, 1.162, 11.005], [0.422, 7.996, 5.291], [3.263, 10.424, 10.832], [6.743, 5.889, 10.786], [5.471, 6.301, 9.958], [3.931, 3.467, 7.202], [6.352, 2.299, 7.301], [4.395, 0.877, 6.39], [0.125, 0.099, 5.234], [2.744, 9.601, 5.44], [8.389, 5.874, 14.846], [3.828, 10.198, 12.393], [9.46, 7.758, 6.021], [9.287, 7.776, 10.867], [7.792, 2.586, 6.648], [8.871, 6.288, 5.801], [5.246, 0.545, 12.248], [8.788, 9.008, 14.611], [0.901, 6.222, 15.588], [8.246, 1.367, 5.658], [6.43, 10.354, 11.313], [8.867, 2.793, 7.859], [1.344, 1.385, 12.088], [2.251, 5.004, 8.732], [7.91, 5.144, 8.182], [1.977, 2.88, 12.351], [3.472, 9.816, 8.213], [0.174, 9.612, 9.614], [5.279, 0.549, 18.613], [3.665, 4.776, 16.656], [1.45, 9.492, 22.764], [9.198, 7.67, 17.244], [1.647, 0.993, 16.409], [0.402, 5.946, 18.754], [7.962, 5.989, 19.146], [6.693, 5.993, 22.766], [3.02, 9.662, 19.204], [2.952, 2.444, 19.105], [1.765, 7.741, 20.947], [9.508, 9.496, 22.714], [9.504, 6.0, 22.721], [1.17, 4.004, 17.265], [1.764, 7.902, 17.863], [5.545, 0.744, 22.335], [4.295, 4.251, 20.754], [8.137, 5.997, 21.244], [6.586, 7.32, 16.431], [7.061, 4.253, 18.274], [4.295, 0.744, 20.749], [7.021, 4.246, 20.951], [10.434, 8.0, 18.768], [7.02, 0.745, 20.95], [3.816, 7.417, 16.566], [4.251, 6.004, 22.712], [2.534, 6.665, 13.07], [0.204, 2.046, 18.595], [5.549, 4.245, 22.338], [7.27, 7.705, 18.204], [7.019, 7.745, 20.953], [1.907, 5.915, 17.151], [1.768, 0.744, 20.947], [9.547, 0.745, 20.76], [9.507, 2.495, 22.715], [6.694, 9.495, 22.766], [1.766, 4.247, 20.941], [2.883, 9.493, 21.23], [4.252, 9.496, 22.704], [9.026, 0.692, 18.433], [1.864, 0.827, 18.337], [0.302, 0.743, 22.342], [9.546, 4.247, 20.762], [5.545, 7.744, 22.339], [9.371, 0.449, 16.497], [0.303, 4.244, 22.342], [5.551, 5.63, 18.287], [0.3, 7.742, 22.345], [0.34, 9.984, 18.676], [1.449, 5.99, 22.765], [8.397, 9.251, 19.127], [1.45, 2.497, 22.758], [6.662, 4.403, 16.159], [5.601, 8.896, 18.623], [9.824, 7.3, 15.199], [2.886, 5.995, 21.233], [8.135, 9.495, 21.243], [4.252, 2.496, 22.703], [10.204, 4.032, 18.67], [6.694, 2.495, 22.762], [0.601, 9.072, 15.446], [3.984, 0.311, 17.196], [8.137, 2.495, 21.241], [5.208, 6.053, 15.87], [2.884, 2.496, 21.228], [5.57, 2.868, 18.534], [8.333, 2.759, 19.105], [9.548, 7.742, 20.76], [3.099, 5.966, 19.102], [4.014, 4.13, 18.549], [3.792, 7.908, 18.575], [4.294, 7.743, 20.751], [7.054, 0.672, 17.956], [0.534, 2.726, 15.44], [7.872, 7.074, 12.416], [10.331, 0.8, 14.186], [9.455, 2.288, 12.199], [5.024, 6.401, 13.845], [5.163, 3.175, 11.201], [8.876, 4.488, 17.199], [10.328, 6.833, 13.236], [2.718, 9.751, 15.606]]}, "structure_after_r2SCAN": {"cell_angstrom": [10.5, 10.5, 28.0], "elements": "O O O O Si Si O Si Si Si Si O O Si O O O O Si O O O Si O O O Si Si O Si Si Si Si O O O O Si O O O Si O Si O O O O Si O O O O O O Si Si O Si O O O O O Si O O O O Si O O Hf O O O O O O O O O O O O O O Hf O Hf O Hf O O Hf O O O O O Hf Hf O Hf O O O O O Hf O Hf Hf Hf O Hf O Hf O Hf O O O O O O Hf Hf Hf O Hf O O O Hf Hf Hf O O O O Hf Hf O O Dy La O O O La O O Dy", "tags": "1110011010111111010010010010010001010111011110111000001101001110101001011121111211222112221122121211212122222221122212121212111222121121211211121111111111", "positions_angstrom": [[1.927, 3.632, 10.88], [1.239, 8.497, 11.715], [8.985, 3.325, 14.93], [1.158, 9.436, 7.311], [10.282, 9.322, 8.117], [8.255, 4.553, 15.56], [4.196, 8.688, 12.7], [3.871, 9.848, 6.625], [10.391, 1.08, 12.508], [7.702, 5.45, 6.576], [4.171, 0.024, 9.485], [4.322, 6.654, 11.1], [1.276, 3.561, 13.618], [1.142, 6.966, 12.256], [5.653, 10.0, 9.863], [3.017, 0.188, 13.673], [6.388, 6.367, 6.377], [1.051, 6.039, 10.937], [8.786, 3.986, 8.97], [4.925, 8.612, 6.455], [10.282, 4.408, 9.372], [4.45, 1.598, 8.946], [5.206, 7.167, 7.138], [9.8, 10.219, 11.94], [5.641, 7.363, 8.703], [8.546, 9.056, 5.537], [4.056, 7.089, 12.663], [4.771, 2.083, 7.433], [7.656, 3.997, 5.842], [1.233, 4.772, 9.982], [1.164, 9.407, 5.699], [3.706, 4.853, 8.033], [9.131, 0.048, 5.94], [4.832, 4.916, 9.233], [3.899, 6.18, 7.098], [7.974, 3.47, 10.24], [9.299, 10.493, 7.57], [9.858, 10.217, 15.157], [6.994, 9.041, 11.948], [6.92, 3.194, 12.526], [9.624, 7.906, 7.656], [10.345, 9.004, 11.023], [3.605, 2.859, 12.626], [7.989, 2.514, 11.566], [7.398, 1.108, 10.973], [0.422, 7.996, 5.291], [3.266, 10.444, 10.825], [6.709, 5.854, 10.793], [5.458, 6.314, 9.955], [3.931, 3.467, 7.202], [6.352, 2.299, 7.301], [4.395, 0.877, 6.39], [0.125, 0.099, 5.234], [2.744, 9.601, 5.44], [8.397, 5.982, 14.818], [3.828, 10.248, 12.383], [9.46, 7.758, 6.021], [9.307, 7.829, 10.837], [7.792, 2.586, 6.648], [8.871, 6.288, 5.801], [5.262, 0.552, 12.221], [8.805, 9.131, 14.595], [0.932, 6.399, 15.561], [8.246, 1.367, 5.658], [6.431, 10.338, 11.283], [8.867, 2.793, 7.859], [1.364, 1.458, 12.037], [2.251, 5.004, 8.732], [7.91, 5.144, 8.182], [2.027, 2.922, 12.369], [3.472, 9.816, 8.213], [0.194, 9.654, 9.602], [5.312, 0.676, 18.543], [3.692, 4.873, 16.602], [1.479, 9.613, 22.708], [9.223, 7.787, 17.199], [1.671, 1.083, 16.362], [0.432, 6.068, 18.707], [7.986, 6.101, 19.091], [6.722, 6.115, 22.711], [3.05, 9.789, 19.154], [2.962, 2.566, 19.056], [1.794, 7.862, 20.891], [9.537, 9.618, 22.658], [9.533, 6.122, 22.666], [1.198, 4.132, 17.21], [1.797, 8.029, 17.823], [5.574, 0.865, 22.28], [4.324, 4.372, 20.698], [8.166, 6.118, 21.189], [6.587, 7.426, 16.399], [7.081, 4.348, 18.223], [4.324, 0.865, 20.693], [7.05, 4.367, 20.895], [10.467, 8.116, 18.716], [7.048, 0.866, 20.895], [3.836, 7.502, 16.531], [4.28, 6.125, 22.656], [2.538, 6.649, 13.035], [0.234, 2.167, 18.526], [5.578, 4.366, 22.283], [7.303, 7.826, 18.146], [7.048, 7.867, 20.898], [1.944, 6.043, 17.098], [1.797, 0.865, 20.891], [9.576, 0.866, 20.705], [9.536, 2.616, 22.66], [6.723, 9.617, 22.711], [1.794, 4.369, 20.885], [2.912, 9.614, 21.175], [4.281, 9.618, 22.648], [9.052, 0.813, 18.376], [1.892, 0.937, 18.284], [0.331, 0.864, 22.286], [9.575, 4.369, 20.706], [5.574, 7.866, 22.284], [9.425, 0.586, 16.45], [0.332, 4.365, 22.287], [5.576, 5.707, 18.234], [0.329, 7.864, 22.289], [0.365, 10.102, 18.635], [1.478, 6.111, 22.709], [8.42, 9.379, 19.078], [1.479, 2.618, 22.702], [6.678, 4.494, 16.114], [5.629, 9.011, 18.57], [9.833, 7.423, 15.148], [2.914, 6.116, 21.178], [8.164, 9.617, 21.187], [4.281, 2.617, 22.647], [10.236, 4.159, 18.61], [6.722, 2.616, 22.707], [0.634, 9.196, 15.385], [4.015, 0.436, 17.14], [8.166, 2.616, 21.186], [5.226, 6.136, 15.834], [2.913, 2.618, 21.173], [5.587, 2.968, 18.496], [8.361, 2.876, 19.058], [9.576, 7.863, 20.705], [3.13, 6.083, 19.048], [4.03, 4.238, 18.492], [3.816, 8.035, 18.523], [4.323, 7.865, 20.695], [7.084, 0.788, 17.886], [0.526, 2.804, 15.419], [7.899, 7.063, 12.35], [10.346, 0.921, 14.139], [9.472, 2.337, 12.102], [5.039, 6.444, 13.814], [5.141, 3.204, 11.217], [8.898, 4.582, 17.138], [10.338, 6.899, 13.21], [2.764, 9.851, 15.554]]}, "notes_on_the_results": {"known_limit": "Where our DFT code holds a lanthanide's 4f shell in the core, it uses pslibrary's PAW files with an added f projector. That projector was set by agreement with VASP, so a repeat in VASP isn't wholly independent. "}, "run_times": ["melt and quench of 2 cells with the learned potential PET-MAD, 64 runs (154 atoms): 1,974 to 5,751 s each on 4 vCPUs (AMD EPYC, Intel Xeon).", "r²SCAN relaxation in our DFT code, 128 runs (154 atoms): 101 to 719 s each on 16 vCPUs (AMD EPYC, Intel Xeon).", "HSE06 single point in our DFT code, 4 runs (154 atoms): 476 to 935 s each on 16 vCPUs (AMD EPYC, Intel Xeon)."]}